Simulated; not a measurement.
{"formula": "ScZr2Ru2", "space_group": "Cmcm", "property": "Bader charges", "method": {"name": "r²SCAN, with Bader's analysis of the density", "program": "our DFT code", "known_error": "In our tests on over 100 crystals, our DFT code's and VASP's mean charges of an element differed by 0.01 e in the median, and by about 0.3 e at most, in perchlorates, where our DFT code's match a calculation with all the electrons."}, "notes": ["Sites are numbered by element in the order of the structure's list, and are given only where an element's atoms differ by 0.05 e or more.", "A Bader charge is not an oxidation state: in a salt it's usually smaller, and in an alloy it also counts how the atoms share the space.", "Our own script averages the atoms' charges, and gives any maximum of the density on a bond between two like atoms of a non-metal or metalloid to those atoms.", "Electrons between the atoms, as in an electride, count as an atom's unless the density has a maximum there."], "values": {"mean_charges_e": {"Sc": 1.5, "Zr": 1.0, "Ru": -1.75}, "charges_of_unlike_sites_e": {"Zr1": 0.45, "Zr2": 1.55, "Ru1": -1.94, "Ru2": -1.56}, "mean_basin_volumes_Å3": {"Sc": 10.9, "Zr": 16.3, "Ru": 23.8}}, "structure": {"cell": {"a": 3.283, "b": 23.525, "c": 4.725}, "sites": [["Sc", "4c", 0, 0.1424, 0.25], ["Zr", "4c", 0, 0.7665, 0.25], ["Zr", "4c", 0, 0.9513, 0.25], ["Ru", "4c", 0, 0.3562, 0.25], ["Ru", "4c", 0, 0.5468, 0.25]], "relaxed_in": "r²SCAN", "starting_structure": "a calculated one from the Alexandria database"}, "ground_state": {"method": "r²SCAN", "program": "our DFT code", "energy_above_hull_meV_per_atom": 26, "magnetic_order": "none"}, "run_times": {"this_property": ["Our DFT code, r²SCAN single point with Bader charges (10 atoms, 540 k-points): 35 s on 4 vCPUs (AMD EPYC)."]}}